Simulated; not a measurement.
{"formula": "K4Pa3NbO12", "space_group": "Im-3m", "property": "spin–orbit splittings at the band edges", "method": {"name": "r²SCAN with spin–orbit coupling", "program": "dft", "known_error": "In our tests on 11 semiconductors with no atom heavier than tellurium, r²SCAN's split-off energies were typically 5% under the measured ones (in Carrier and Wei, arXiv:cond-mat/0403409), while its gaps are usually too narrow, and its spin splittings have had only one test against measurement (Sakano et al., arXiv:1205.3005)."}, "notes": ["The bands, and so the gap, were made self-consistent with spin–orbit coupling, with no atom moved.", "The crystal has an inversion, which with time reversal keeps every level twofold, so no band's spins are split.", "The remaining notes are on the crystal's structure and ground state.", "Few compounds of Pa have been made, so a missing competing phase is likelier than usual.", "Where empty 5f levels set the gap, that in r²SCAN can be far narrower than a hybrid functional's, and we haven't tested it against measurement.", "With spin–orbit coupling a gap in r²SCAN is usually too narrow, so it needn't be nearer the real one than the gap without."], "values": {"r²SCAN_gap_without_the_coupling_eV": 3.58, "r²SCAN_gap_with_the_coupling_eV": 3.19, "valence_top_at": "H", "conduction_bottom_at": "H", "valence_spin_splitting_meV": 0, "valence_spin_splitting_coefficient_α_eV_Å": 0, "conduction_spin_splitting_meV": 0, "conduction_spin_splitting_coefficient_α_eV_Å": 0}, "structure": {"cell": {"a": 8.538}, "sites": [["K", "8c", 0.25, 0.25, 0.25], ["Pa", "6b", 0, 0.5, 0.5], ["Nb", "2a", 0, 0, 0], ["O", "12d", 0.25, 0, 0.5], ["O", "12e", 0.2378, 0, 0]], "relaxed_in": "r²SCAN", "starting_structure": "a calculated one from the Alexandria database"}, "ground_state": {"method": "r²SCAN", "program": "dft", "energy_above_hull_meV_per_atom": 26, "magnetic_order": "none"}, "notes_on_the_results": {"notes": ["Without the coupling, the valence edge at H is a threefold level. With it, the second pair of levels there lies 235 meV lower than the first, and the third 235 meV lower. The closest fit to one threefold level has a split-off energy of 235 meV, with the reverse of the coupling's sign in p orbitals. That doesn't count as a value, since without the coupling another level lies only 162 meV beyond it, and may be among those pairs.", "Without the coupling, the conduction edge isn't a threefold level that lies clear of the other bands, so it gets no split-off energy."]}, "run_times": {"this_property": ["r²SCAN+SOC single point with band energies (20 atoms, 3×3×3 k-mesh, with a search for the band edges over many further k-points): 22 s on 16 vCPUs (Intel Xeon)."]}}